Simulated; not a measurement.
{"formula": "ScPt2Sn", "space_group": "Fm-3m", "property": "pair of antisites", "of": {"defect": "two of Pt, Sc and Sn on each other's sites", "charge": 0}, "method": {"name": "r²SCAN supercell, relaxed in a fixed cell", "program": "dft", "known_error": "It wasn't checked against measurement; in our tests larger cells changed it by up to 0.52 eV, and may change it by more where the two atoms aren't neighbours or leave their sites."}, "notes": ["The values leave out spin–orbit coupling.", "The remaining notes are on the crystal's structure and ground state.", "A real form can lie above another if it is made at high pressure or temperature. DFT can also misrank two forms, as r²SCAN puts rutile above anatase, and hcp Co above bcc."], "caution": "The crystal's structure or ground state is in some doubt; see the notes after the results.", "values": {"energy_to_exchange_two_nearby_atoms_eV": null}, "structure": {"cell": {"a": 6.569}, "sites": [["Sc", "4a", 0, 0, 0], ["Pt", "8c", 0.25, 0.25, 0.25], ["Sn", "4b", 0.5, 0.5, 0.5]], "relaxed_in": "r²SCAN", "starting_structure": "a measured one from the Crystallography Open Database"}, "ground_state": {"method": "r²SCAN", "program": "dft", "energy_above_hull_meV_per_atom": 97, "magnetic_order": "none"}, "notes_on_the_results": {"notes": ["Its energy isn't settled. The crystal itself has a lower form, into which the defect lets it relax. With both atoms back on their own sites, the supercell of 48 atoms relaxes to 10 meV per atom under the crystal, or 0.47 eV in all. There Pt has moved furthest, by 0.42 Å, and to within 0.1 Å the space group is Cm. In a metal, so small a gain may come from the sampling of k-points. In a supercell of 48 atoms that repeats every 9.3 Å, the calculation gave 0.87 eV for the exchange of Sc–Sn (3.28 Å). The swap is set against the supercell relaxed without it, which lies 0.47 eV under the undistorted crystal. A lone swap's energy in this crystal may be very different, so nothing here counts as a value. A learned potential (PET-OMat) finds the crystal itself ready to distort, as DFT does, so DFT started from the undistorted crystal. Other minima weren't looked for, and one may be lower.", "The remaining notes are on the crystal's structure and ground state.", "Another structure of this formula, one built by analogy with a form of YPt₂Sn, in space group P6_3/mmc, lies 81 meV per atom below the crystal."]}, "run_times": {"this_property": ["The learned potential PET-OMat, relaxations of a supercell with an antisite pair (48 atoms, 3 defect positions): 30 s on 16 vCPUs (AMD EPYC).", "r²SCAN relaxation in a fixed cell, 4 runs (48 atoms, 18 k-points): from 50 s (10 steps) to 2.5 min (9 steps) on 16 vCPUs, summing to 6.7 min.", "r²SCAN single point, 9 runs (48 atoms): from 41 s (18 k-points, spin-polarised) to 5.2 min (192 k-points) on 16 vCPUs, summing to 15 min.", "r²SCAN single point, 2 runs (4 atoms): 3 s (6×6×6 k-mesh) and 55 s (2,304 k-points) on 4 vCPUs (Intel Xeon 6975P-C).", "Together these used 5.9 vCPU-hours.", "Its runs, timed or not, include those on the perfect crystal."]}}